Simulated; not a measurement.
{"formula": "As4S3", "space_group": "Pnma", "property": "relaxed structure and ground state", "method": {"name": "vdW-DF2", "program": "VASP 6.6.1", "in_general": "The crystal is relaxed with density functional theory in VASP, a plane-wave PAW code, using vdW-DF2, a nonlocal van der Waals functional, with spin. DFT starts from a learned potential's guess (PET-MAD or PET-OMat) where that lies near the starting structure, and from the starting structure too where the guess goes far. A few collinear magnetic orders are tried wherever a moment survives, and the relaxation keeps the starting symmetry unless such an order lowers it. All this is at 0 K, for perfectly ordered crystals, without zero-point energy, spin–orbit coupling or a Hubbard U. VASP gives the energies, forces and stresses, and our own optimiser moves the atoms and the cell, with the stress corrected for the finite cutoff.", "caveats": ["Another known form has the same space group, so a measurement may be of that."]}, "structure": {"cell": {"a": 9.337, "b": 8.717, "c": 10.617}, "sites": [["As", "4c", 0.0291, 0.25, 0.0641], ["As", "4c", 0.159, 0.25, 0.5608], ["As", "8d", 0.1393, 0.6005, 0.7858], ["S", "4c", 0.3999, 0.25, 0.6196], ["S", "8d", 0.1695, 0.0491, 0.4159]], "relaxed_in": "vdW-DF2", "starting_structure": "a measured one from the Crystallography Open Database", "before_relaxation": {"space_group": "Pnma", "cell": {"a": 9.12, "b": 7.99, "c": 10.1}, "sites": [["As", "4c", 0.0188, 0.25, 0.0697], ["As", "4c", 0.1575, 0.25, 0.5587], ["As", "8d", 0.1466, 0.5966, 0.7838], ["S", "4c", 0.3921, 0.25, 0.617], ["S", "8d", 0.1674, 0.0402, 0.4149]]}}, "values": {"volume_Å3_per_atom": 30.86, "density_g_per_cm3": 3.04, "formation_energy_eV_per_atom": -0.138, "band_gap_eV": 1.95, "least_direct_gap_eV": 1.95, "magnetic_order": "none"}, "measured": ["Measured at an unlisted temperature: a = 9.120 Å, b = 7.990 Å and c = 10.100 Å (Journal of the Chemical Society A: Inorganic, Physical, Theoretical, page 1800, 1970; COD 9012835). The relaxed volume is 17.4% larger. In the measured cell, the relaxed fractional coordinates put every atom within 0.11 Å of its measured place."], "notes_on_the_results": {"notes": ["Relaxed As₄S₃: space group Pnma, 28 atoms in the primitive cell, 30.86 Å³ per atom, 3.04 g/cm³", "Neighbours: As1 has 1 S at 2.29 Å and 2 As at 2.59 Å. As2 has 3 S at 2.33 Å [AsS₃ trigonal pyramid]. As3 has 1 S at 2.30 Å and 2 As at 2.59 and 2.61 Å. S1 has 2 As at 2.29 and 2.33 Å (106° apart). S2 has 2 As at 2.30 and 2.33 Å (106° apart).", "The strongest bonds, judged by their lengths, form separate As₄S₃ groups, and the shortest contact between those is As–S at 3.62 Å.", "DFT ends in this structure both from the starting structure and from a learned potential's guess.", "Formation energy: −0.138 eV per atom, from grey As (space group R-3m) and orthorhombic S₈ (space group Fddd).", "Magnetism: no moments survive from a start with parallel spins.", "Band gap (vdW-DF2): 1.95 eV, direct, at Γ."]}, "run_times": {"this_calculation": ["VASP, vdW-DF2 single point, 2 runs (28 atoms, 8 k-points, spin-polarised, light settings): 98 s to 2.2 min each on 32 vCPUs.", "The learned potential PET-OMat, finite-difference Hessian to precondition DFT's relaxation, 4 runs (28 atoms): 12 to 13 s each on 4 vCPUs (AMD EPYC), summing to 50 s.", "VASP, vdW-DF2 relaxation, 4 runs (28 atoms): from 3.8 min (4 k-points, 3 steps) to 18 min (8 k-points, 11 steps) on 32 vCPUs (AMD EPYC), summing to 46 min.", "VASP, vdW-DF2 single point with band energies (28 atoms, 3×3×3 k-mesh, bands at 51 k-points): 8.4 min on 32 vCPUs (AMD EPYC).", "Together these used 31 vCPU-hours."]}}